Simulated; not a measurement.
{"material": "amorphous SiO₂/largely crystalline HfO₂ with an oxide layer of 75% La and 25% Ba", "family": "dipole layers between amorphous silica and largely crystalline hafnia", "design": {"dopant": "La", "codopant": "Ba", "share": 25}, "added_cations_1e14_per_cm2": {"Ba": 1.81, "La": 5.44}, "method": "Learned potentials made this structure. NEP89 quenched the two films, and PET-MAD relaxed them, and then, with every mass set to 25 u, melted the middle of the stack at 5000 K, held it at 3200 K for 4.5 ps, cooled it to 1400 K in 9 ps and then to 100 K, and relaxed it. r²SCAN at 500 eV (PAW, Γ point, dipole correction) then relaxed it for up to 12 steps, towards 0.12 eV/Å. Atoms tagged 0 stayed where the potentials put them, and those tagged 2 moved as one body. The undoped stacks' and crystalline oxides' values were calculated beforehand in the DFT code, with the same PAW files. A threshold shift is the vacuum step of a blank, which is the same stack with a layer of HfO₂, less this stack's.", "check_against_measurements": "This method missed its check: for six elements, differences between mean shifts were 0.32 V off, where 0.25 was allowed and predicting no change gives 0.44. That supports a large change's direction, and not its size. The other quantities are unchecked. No measured shift was compared for Ba.", "limits": "There is no silicon channel, gate metal or fixed charge, and the layer was put at the interface by hand. The potentials have no explicit long-range electrostatics. PET-MAD's energies favour large dipoles more than r²SCAN's do, so it probably exaggerates differences between layers. The slab's free faces can set its gap. The melt's height is fixed by an assumed volume for each oxide, which the added thickness mostly repeats.", "note": "This is one small glass. Its step scatters from glass to glass by 0.6 to 1.2 V, depending on the layer, so only the mean of many is a prediction. A state's shares are as the DFT code divides it among the atoms, and another division would give other shares.", "zero_of_the_shifts": "The blank only adds HfO₂ to HfO₂, which should shift nothing, yet its vacuum step lies 0.26 ± 0.05 V from that of the stack with no layer, for an unknown cause. So the zero of these shifts is unsure by about that much, and those from the blank were mostly more negative than the measured ones.", "threshold_shift_of_all_cells_V": {"mean": -0.888, "standard_error": 0.074, "cells": 128, "mean_from_the_stack_with_no_layer": -0.624}, "r2SCAN": {"vacuum_step_hafnia_less_silica_eV": -0.967, "slab_gap_eV": 3.929, "highest_filled_state_shares": {"O": 0.93, "Si": 0.01, "Hf": 0.02, "Ba": 0.02, "La": 0.02}, "lowest_empty_state_shares": {"O": 0.39, "Si": 0.0, "Hf": 0.61, "Ba": 0.0, "La": 0.0}, "threshold_shift_V": -0.495, "largest_force_left_eV_per_angstrom": 0.095, "dopants": {"Ba": {"effective_coordination_number": 6.69, "oxygen_bond_angstrom": 2.804, "share_of_its_oxygens_on_Si": 0.53, "share_of_its_oxygens_on_Hf": 0.53}, "La": {"effective_coordination_number": 5.11, "oxygen_bond_angstrom": 2.431, "share_of_its_oxygens_on_Si": 0.57, "share_of_its_oxygens_on_Hf": 0.67}}, "Si_O_Si_bridges": 40, "oxygens_on_one_Si": 16, "O_O_bonds": 0}, "structure_from_the_learned_potentials": {"cell_angstrom": [10.5, 10.5, 30.0], "elements": "O Si O O O O O O O O O O O Si Si Si O O Si Si O O O O Si Si O Si Si O Si O Si O O O O Si O Si Si O O O Si O O O O O Si O O O O O O O Si O Si O Si O O Si Si Si Si O O O Hf O O Hf Hf O O O O O O O O O O O O Hf O O O Hf O Hf O O O O O O Hf O Hf O O Hf Hf Hf O O Hf O O O Hf Hf O O O O Hf O Hf Hf O Hf O Hf O Hf O O Hf Hf O O O Hf O O O Hf Ba La O O Ba O La La La O O La O La O O O O O", "tags": "0110011100010000110011011111000110010011100000101001011000011110001100111112112222211121222111121121222111221121222211221121212211222112221112121111111111111111111", "positions_angstrom": [[9.02, 7.674, 6.325], [9.752, 6.704, 10.969], [2.687, 6.88, 11.173], [6.569, 7.898, 8.935], [5.704, 0.952, 7.977], [10.213, 6.017, 14.911], [6.953, 6.207, 12.994], [3.116, 4.244, 10.786], [7.184, 9.766, 6.387], [5.627, 4.313, 5.759], [6.888, 3.154, 7.644], [9.723, 8.531, 14.438], [9.786, 10.264, 6.285], [10.114, 6.482, 6.663], [3.222, 9.884, 6.605], [6.782, 3.162, 6.015], [4.915, 9.746, 12.68], [9.969, 6.666, 12.554], [4.653, 4.762, 7.025], [9.652, 3.538, 6.3], [5.714, 5.914, 10.634], [0.386, 7.625, 10.325], [3.261, 10.345, 8.157], [5.205, 2.6, 9.999], [5.828, 5.429, 12.206], [1.946, 7.767, 10.032], [2.101, 9.462, 10.174], [2.901, 5.422, 11.969], [9.175, 4.836, 8.922], [6.327, 1.685, 5.525], [5.993, 0.391, 6.453], [7.043, 9.767, 10.684], [4.989, 6.316, 16.87], [0.166, 2.249, 6.158], [3.303, 5.57, 6.6], [9.482, 1.48, 19.663], [5.41, 5.811, 7.991], [2.508, 6.942, 7.017], [2.612, 1.676, 10.048], [5.512, 2.346, 12.822], [7.755, 8.724, 9.684], [2.224, 7.022, 8.61], [3.272, 8.268, 6.525], [9.987, 6.098, 8.255], [8.67, 9.215, 6.816], [1.891, 0.118, 5.984], [8.448, 7.575, 10.607], [4.352, 3.371, 7.861], [7.512, 9.64, 13.297], [10.084, 5.055, 5.853], [0.534, 0.724, 6.687], [9.756, 5.076, 10.481], [1.067, 7.062, 6.306], [3.942, 1.815, 17.101], [6.144, 3.816, 12.429], [8.748, 9.251, 8.437], [8.274, 3.358, 5.444], [9.363, 3.619, 7.883], [5.638, 2.512, 8.45], [3.986, 2.195, 12.188], [6.403, 10.144, 12.199], [4.31, 5.625, 12.778], [0.118, 7.275, 13.955], [4.597, 10.316, 5.885], [0.81, 0.624, 8.317], [6.348, 6.304, 9.19], [3.703, 2.736, 10.694], [8.392, 10.468, 17.193], [2.168, 0.381, 9.207], [7.698, 5.417, 9.186], [6.53, 1.288, 12.157], [1.836, 4.96, 13.075], [2.243, 10.386, 20.292], [5.788, 3.293, 18.887], [7.548, 1.334, 17.562], [2.112, 0.91, 24.124], [8.983, 10.276, 20.456], [0.357, 9.482, 20.674], [3.861, 7.308, 24.555], [3.861, 10.115, 24.496], [7.36, 10.117, 24.504], [7.363, 2.059, 24.554], [3.862, 4.866, 24.501], [7.622, 9.688, 16.021], [7.164, 6.158, 20.43], [4.098, 6.139, 20.451], [9.102, 4.913, 22.548], [4.17, 0.869, 20.179], [9.11, 7.634, 22.74], [9.111, 0.912, 24.126], [5.61, 10.161, 22.542], [0.47, 3.634, 16.02], [8.545, 9.472, 18.54], [8.969, 0.093, 14.39], [8.19, 1.857, 14.708], [2.112, 6.16, 24.128], [4.692, 4.942, 16.084], [1.916, 1.432, 19.115], [9.1, 10.161, 22.542], [8.488, 6.892, 17.314], [7.359, 4.868, 24.509], [5.61, 4.912, 22.547], [5.613, 0.911, 24.128], [7.476, 3.708, 20.907], [5.625, 4.848, 20.286], [7.411, 8.876, 20.872], [3.861, 2.056, 24.554], [0.362, 3.497, 23.028], [3.771, 2.469, 18.924], [2.237, 4.99, 20.341], [2.109, 4.908, 22.546], [1.82, 6.826, 19.692], [3.863, 8.746, 23.025], [2.112, 2.382, 22.736], [5.612, 7.633, 22.742], [2.109, 10.157, 22.541], [3.656, 7.655, 19.192], [9.081, 5.174, 20.448], [0.359, 10.116, 24.494], [0.362, 7.308, 24.554], [3.807, 8.945, 20.912], [2.457, 0.136, 15.179], [0.362, 8.745, 23.024], [2.626, 4.087, 18.628], [7.362, 3.502, 23.031], [7.789, 2.448, 19.279], [7.363, 7.31, 24.556], [3.862, 3.497, 23.028], [8.835, 4.196, 18.607], [9.601, 5.019, 16.789], [0.363, 2.057, 24.553], [9.11, 6.162, 24.131], [5.614, 2.384, 22.742], [7.998, 4.688, 15.616], [7.404, 7.494, 18.927], [5.613, 6.161, 24.132], [9.112, 2.385, 22.74], [0.36, 4.866, 24.499], [9.383, 6.991, 19.752], [5.628, 10.027, 20.458], [3.894, 3.646, 20.891], [2.112, 7.631, 22.738], [0.754, 6.08, 17.238], [7.361, 8.751, 23.028], [9.522, 3.684, 13.465], [2.21, 5.407, 15.486], [5.27, 2.129, 14.389], [0.365, 4.247, 20.825], [4.957, 10.115, 15.591], [7.092, 0.898, 20.381], [7.664, 7.254, 14.861], [1.461, 1.509, 16.672], [2.102, 9.986, 13.181], [2.408, 9.232, 18.685], [5.594, 8.71, 18.912], [0.328, 7.991, 18.219], [9.878, 0.21, 16.566], [6.364, 3.119, 16.052], [0.11, 0.651, 13.419], [5.714, 7.464, 16.018], [5.79, 6.106, 18.325], [1.67, 7.684, 14.0], [3.519, 6.942, 17.285]]}, "structure_after_r2SCAN": {"cell_angstrom": [10.5, 10.5, 30.0], "elements": "O Si O O O O O O O O O O O Si Si Si O O Si Si O O O O Si Si O Si Si O Si O Si O O O O Si O Si Si O O O Si O O O O O Si O O O O O O O Si O Si O Si O O Si Si Si Si O O O Hf O O Hf Hf O O O O O O O O O O O O Hf O O O Hf O Hf O O O O O O Hf O Hf O O Hf Hf Hf O O Hf O O O Hf Hf O O O O Hf O Hf Hf O Hf O Hf O Hf O O Hf Hf O O O Hf O O O Hf Ba La O O Ba O La La La O O La O La O O O O O", "tags": "0110011100010000110011011111000110010011100000101001011000011110001100111112112222211121222111121121222111221121222211221121212211222112221112121111111111111111111", "positions_angstrom": [[9.02, 7.674, 6.325], [9.833, 6.734, 10.914], [2.779, 6.895, 11.091], [6.569, 7.898, 8.935], [5.704, 0.952, 7.977], [10.735, 6.358, 14.796], [7.116, 6.268, 12.941], [3.239, 4.246, 10.778], [7.184, 9.766, 6.387], [5.627, 4.313, 5.759], [6.888, 3.154, 7.644], [10.332, 8.837, 14.037], [9.786, 10.264, 6.285], [10.114, 6.482, 6.663], [3.222, 9.884, 6.605], [6.782, 3.162, 6.015], [5.245, 9.86, 12.775], [10.235, 6.747, 12.47], [4.653, 4.762, 7.025], [9.652, 3.538, 6.3], [5.721, 5.975, 10.634], [0.419, 7.671, 10.218], [3.261, 10.345, 8.157], [5.249, 2.594, 9.995], [5.955, 5.51, 12.195], [1.987, 7.799, 10.011], [2.148, 9.48, 10.17], [3.063, 5.481, 11.898], [9.175, 4.836, 8.922], [6.327, 1.685, 5.525], [5.993, 0.391, 6.453], [7.125, 9.791, 10.633], [5.631, 6.624, 16.635], [0.166, 2.249, 6.158], [3.303, 5.57, 6.6], [10.311, 1.785, 19.204], [5.41, 5.811, 7.991], [2.508, 6.942, 7.017], [2.662, 1.667, 10.062], [5.709, 2.397, 12.729], [7.782, 8.701, 9.67], [2.224, 7.022, 8.61], [3.272, 8.268, 6.525], [9.987, 6.098, 8.255], [8.67, 9.215, 6.816], [1.891, 0.118, 5.984], [8.492, 7.566, 10.603], [4.352, 3.371, 7.861], [7.934, 9.834, 13.136], [10.084, 5.055, 5.853], [0.534, 0.724, 6.687], [9.796, 5.092, 10.465], [1.067, 7.062, 6.306], [4.675, 2.15, 16.904], [6.208, 3.895, 12.312], [8.748, 9.251, 8.437], [8.274, 3.358, 5.444], [9.363, 3.619, 7.883], [5.638, 2.512, 8.45], [4.12, 2.168, 12.196], [6.687, 10.259, 12.169], [4.429, 5.72, 12.781], [0.637, 7.477, 13.708], [4.597, 10.316, 5.885], [0.81, 0.624, 8.317], [6.348, 6.304, 9.19], [3.771, 2.72, 10.71], [9.068, 10.774, 16.942], [2.168, 0.381, 9.207], [7.698, 5.417, 9.186], [6.723, 1.392, 11.986], [2.011, 5.018, 12.999], [3.135, 10.744, 20.043], [6.614, 3.67, 18.609], [8.185, 1.604, 17.362], [2.999, 1.324, 23.853], [9.857, 10.652, 20.166], [1.236, 9.874, 20.404], [4.748, 7.723, 24.285], [4.748, 10.53, 24.226], [8.247, 10.532, 24.233], [8.25, 2.473, 24.284], [4.749, 5.28, 24.231], [8.272, 9.929, 15.834], [8.004, 6.526, 20.12], [4.932, 6.528, 20.278], [9.989, 5.327, 22.277], [5.054, 1.252, 19.904], [9.998, 8.048, 22.47], [9.998, 1.326, 23.856], [6.497, 10.575, 22.272], [1.131, 3.923, 15.835], [9.376, 9.799, 18.274], [9.482, 0.342, 14.139], [8.605, 2.056, 14.424], [2.999, 6.574, 23.858], [5.312, 5.236, 15.894], [2.74, 1.829, 18.964], [9.988, 10.575, 22.272], [9.152, 7.171, 17.051], [8.246, 5.282, 24.239], [6.498, 5.326, 22.276], [6.5, 1.325, 23.857], [8.323, 4.088, 20.64], [6.459, 5.233, 20.02], [8.28, 9.264, 20.605], [4.748, 2.471, 24.283], [1.249, 3.911, 22.758], [4.581, 2.858, 18.691], [3.081, 5.387, 20.088], [2.996, 5.322, 22.275], [2.692, 7.224, 19.445], [4.75, 9.16, 22.755], [2.999, 2.796, 22.466], [6.499, 8.047, 22.472], [2.996, 10.571, 22.27], [4.562, 8.002, 18.955], [9.926, 5.549, 20.177], [1.246, 10.53, 24.223], [1.25, 7.723, 24.283], [4.719, 9.324, 20.648], [2.954, 0.301, 15.174], [1.249, 9.16, 22.754], [3.447, 4.487, 18.38], [8.249, 3.916, 22.76], [8.593, 2.801, 19.006], [8.25, 7.724, 24.286], [4.749, 3.911, 22.757], [9.668, 4.515, 18.405], [10.243, 5.338, 16.569], [1.25, 2.471, 24.282], [9.997, 6.577, 23.861], [6.501, 2.798, 22.472], [8.64, 4.87, 15.461], [8.22, 7.879, 18.648], [6.5, 6.576, 23.861], [9.999, 2.799, 22.469], [1.248, 5.281, 24.229], [10.228, 7.357, 19.457], [6.517, 10.438, 20.193], [4.752, 4.033, 20.629], [2.999, 8.045, 22.468], [1.462, 6.37, 17.021], [8.248, 9.165, 22.758], [10.18, 3.793, 13.327], [2.839, 5.667, 15.285], [5.63, 2.183, 14.297], [1.222, 4.63, 20.575], [5.488, 10.286, 15.674], [8.005, 1.301, 20.219], [8.249, 7.456, 14.552], [2.084, 1.849, 16.591], [2.627, 10.24, 13.13], [3.308, 9.615, 18.425], [6.451, 9.143, 18.618], [1.226, 8.324, 17.957], [10.49, 0.594, 16.22], [6.94, 3.32, 15.771], [0.602, 1.015, 13.213], [6.391, 7.724, 15.759], [6.406, 6.529, 18.123], [2.205, 7.799, 13.703], [4.2, 7.349, 17.025]]}, "run_times": ["melt and quench of 2 cells with the learned potential PET-MAD, 64 runs (163 atoms): 2,052 to 6,384 s each on 4 vCPUs (AMD EPYC, Intel Xeon).", "r²SCAN relaxation, 128 runs (163 atoms): 150 to 1,364 s each on 16 vCPUs (AMD EPYC, Intel Xeon).", "HSE06 single point, 4 runs (163 atoms): 572 to 714 s each on 16 vCPUs (AMD EPYC)."]}